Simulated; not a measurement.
{"formula": "Rb4AgCd3F12", "space_group": "Im-3m", "property": "orbital make-up of the electronic states", "method": {"name": "r²SCAN, with Löwdin's projections of the states", "program": "our DFT code", "known_error": "In our tests on 61 crystals, our DFT code and VASP agreed within 0.05 eV on a centre and 1 point on a share nine times in ten, but another choice of orbitals often changes a share by 10 to 60% of itself, and typically moves a centre by 0.1 eV, or by 0.3 for an early metal's d and 0.7 for a metal's p."}, "notes": ["Our DFT code projects the states on free atoms' orbitals, made orthogonal by Löwdin's method, and our own script averages over energy, so counts and shares are approximate.", "A shell's centre is the mean energy of the middle 80% of its filled states, over all its element's atoms, and its marks are the means around their 10% and 90% points. Its count includes its share of the bonds, so a formally empty shell has one too.", "What a shell has below the lowest energy that is counted, as in the 2s bands of N, O and F, is left out, so its count can be short.", "In our tests against measurement (in arXiv:1505.05245 and arXiv:2007.11150), r²SCAN put the d states of Zn and Cd 1.6 to 3.2 eV too high.", "Energies are from the valence-band top, and states are counted down to −12 eV, or −17 for Rb 4p and Cd 4d. A shell may have gaps between its marks, so its centre is a mean and needn't be a level. Weight in a distant band can pull a mark far out, and the centre too.", "The shares of the highest filled and the lowest empty state are means over any states that are degenerate with them. Those within 0.3 eV can differ, since a flatter band nearby can outweigh that state.", "The rest of the states lies in shells that aren't named, such as most elements' outer s, or in no orbital, as between the atoms. Most metals' empty p shells aren't projected on, so their neighbours' counts and shares take in part of that weight.", "These states are calculated without spin–orbit coupling, which would split Rb 4p.", "The remaining notes are on the crystal's structure and ground state.", "r²SCAN can choose the wrong magnetic order, or give one to a crystal that really has none."], "caution": "The crystal's structure or ground state is in some doubt; see the notes after the results.", "structure": {"cell": {"a": 8.821}, "sites": [["Rb", "8c", 0.25, 0.25, 0.25], ["Ag", "2a", 0, 0, 0], ["Cd", "6b", 0, 0.5, 0.5], ["F", "12d", 0.25, 0, 0.5], ["F", "12e", 0.25, 0, 0]], "relaxed_in": "r²SCAN", "starting_structure": "a calculated one from the Alexandria database"}, "values": {"filled_shells": {"Rb 4p": {"electrons_per_atom": 6.0, "centre_eV": -9.23, "lower_mark_eV": -9.3, "upper_mark_eV": -9.1}, "Ag 4d": {"electrons_per_atom": 9.3, "centre_eV": -2.81, "lower_mark_eV": -4.9, "upper_mark_eV": -0.8}, "Cd 4d": {"electrons_per_atom": 9.9, "centre_eV": -6.35, "lower_mark_eV": -7.2, "upper_mark_eV": -3.7}, "F 2p": {"electrons_per_atom": 5.8, "centre_eV": -3.18, "lower_mark_eV": -5.5, "upper_mark_eV": -2.1}}, "shares_within_0.3_eV_of_the_valence_band_top_percent": {"Ag 4d": 48, "F 2p": 44, "Cd 4d": 5, "the rest": 3}, "shares_within_0.3_eV_of_the_conduction_band_bottom_percent": {"Ag 4d": 58, "F 2p": 36, "Cd 4d": 2, "the rest": 4}, "shares_of_the_highest_filled_state_percent": {"F 2p": 50, "Ag 4d": 41, "Cd 4d": 8, "the rest": 2}, "shares_of_the_lowest_empty_state_percent": {"Ag 4d": 60, "F 2p": 34, "Cd 4d": 1, "the rest": 4}}, "ground_state": {"method": "r²SCAN", "program": "our DFT code", "energy_above_hull_meV_per_atom": 19, "magnetic_order": "antiferromagnetic"}, "notes_on_the_results": {"notes": ["The highest energy at which Rb 4p holds most of the states is −9.03 eV, and the next band begins 1.40 eV above that.", "The remaining notes are on the crystal's structure and ground state.", "A distortion to a lower symmetry strains the crystal by up to 1.4% and shifts atoms by up to 0.09 Å, which is averaged out in the structure that is given.", "Without a U, the gap in r²SCAN of a compound with moments on an open d shell can be several times too narrow."]}, "run_times": {"this_property": ["Our DFT code, r²SCAN single point with density of states (40 atoms, 48 k-points, 320-point k-mesh for the density of states, spin-polarised): 3.5 min on 16 vCPUs (Intel Xeon)."]}}